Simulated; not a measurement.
{"formula": "YFe5Al7", "space_group": "Imm2", "property": "orbital make-up of the electronic states", "method": {"name": "r²SCAN, with Löwdin's projections of the states", "program": "our DFT code", "known_error": "In our tests on 61 crystals, our DFT code and VASP agreed within 0.05 eV on a centre and 1 point on a share nine times in ten, but another choice of orbitals often changes a share by 10 to 60% of itself, and typically moves a centre by 0.1 eV, or by 0.3 for an early metal's d and 0.7 for a metal's p."}, "notes": ["Our DFT code projects the states on free atoms' orbitals, made orthogonal by Löwdin's method, and our own script averages over energy, so counts and shares are approximate.", "A shell's centre is the mean energy of the middle 80% of its filled states, over all its element's atoms, and its marks are the means around their 10% and 90% points. Its count includes its share of the bonds, so a formally empty shell has one too.", "Energies are from the Fermi level, and states are counted down to −12 eV, or −17 for Y 4d and Al 3p. A shell may have gaps between its marks, so its centre is a mean and needn't be a level. Weight in a distant band can pull a mark far out, and the centre too.", "Densities of states are of both spins, and are converged to about 5%, except beside narrow peaks and in dips. Those at the Fermi level are averaged over about 0.1 eV, so beside a steep edge they take in its tail.", "The rest of the states lies in shells that aren't named, such as most elements' outer s, or in no orbital, as between the atoms. Most metals' empty p shells aren't projected on, so their neighbours' counts and shares take in part of that weight.", "The d shell of Y is wide enough to take in part of the neighbours' states, so its weight in the filled states and at the Fermi level can be too high.", "The remaining notes are on the crystal's structure and ground state.", "r²SCAN can give a metal moments that are too large, or that the real one lacks, and can choose the wrong order."], "values": {"filled_shells": {"Y 4d": {"electrons_per_atom": 2.4, "centre_eV": -2.44, "lower_mark_eV": -6.0, "upper_mark_eV": -0.4}, "Fe 3d": {"electrons_per_atom": 6.8, "centre_eV": -2.42, "lower_mark_eV": -4.3, "upper_mark_eV": -0.8}, "Al 3p": {"electrons_per_atom": 2.3, "centre_eV": -3.63, "lower_mark_eV": -7.7, "upper_mark_eV": -0.9}}, "states_at_the_fermi_level_per_eV_per_atom": 0.39, "mean_states_per_eV_per_atom_in_ranges_from_the_fermi_level": {"−1.5 to 0 eV": 0.71, "−0.3 to 0 eV": 0.45, "0 to 0.3 eV": 0.4, "0 to 1.5 eV": 0.49}, "shares_at_the_fermi_level_percent": {"Fe 3d": 57, "Al 3p": 24, "Y 4d": 10, "the rest": 9}, "states_at_the_fermi_level_per_eV_per_atom_of_its_element": {"Y 4d": 0.52, "Fe 3d": 0.58, "Al 3p": 0.17}}, "structure": {"cell": {"a": 4.985, "b": 8.699, "c": 8.701}, "sites": [["Y", "2a", 0, 0, 0], ["Fe", "2b", 0, 0.5, 0.2682], ["Fe", "8e", 0.2501, 0.2498, 0.7553], ["Al", "2a", 0, 0, 0.3453], ["Al", "2a", 0, 0, 0.6646], ["Al", "2b", 0, 0.5, 0.7307], ["Al", "4d", 0, 0.2889, 0.5004], ["Al", "4d", 0, 0.3439, 0.0105]], "relaxed_in": "r²SCAN", "starting_structure": "a calculated one from the Materials Project"}, "ground_state": {"method": "r²SCAN", "program": "our DFT code", "energy_above_hull_meV_per_atom": 0, "magnetic_order": "ferromagnetic"}, "notes_on_the_results": {"notes": ["Within 1.5 eV of the Fermi level the density of states, per eV and atom and averaged over about 0.1 eV, is highest (1.04) at the lower end of that range. Within 1.5 eV of the Fermi level it is lowest (0.38) at +0.05 eV."]}, "run_times": {"this_property": ["Our DFT code, r²SCAN single point with density of states (13 atoms, 8×8×8 k-mesh, 15×15×15 k-mesh for the density of states, spin-polarised): 3.2 min on 16 vCPUs (AMD EPYC)."]}}